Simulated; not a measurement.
{"formula": "Sc2TiN3", "space_group": "I4/mmm", "property": "Bader charges", "method": {"name": "r²SCAN, with Bader's analysis of the density", "program": "our DFT code", "known_error": "In our tests on over 100 crystals, our DFT code's and VASP's mean charges of an element differed by 0.01 e in the median, and by about 0.3 e at most, in perchlorates, where our DFT code's match a calculation with all the electrons."}, "notes": ["A Bader charge is not an oxidation state: in a salt it's usually smaller, and in an alloy it also counts how the atoms share the space.", "Our own script averages the atoms' charges, and gives any maximum of the density on a bond between two like atoms of a non-metal or metalloid to those atoms.", "Electrons between the atoms, as in an electride, count as an atom's unless the density has a maximum there."], "structure": {"cell": {"a": 3.117, "c": 13.164}, "sites": [["Sc", "4e", 0, 0, 0.3351], ["Ti", "2a", 0, 0, 0], ["N", "2b", 0, 0, 0.5], ["N", "4e", 0, 0, 0.1613]], "relaxed_in": "r²SCAN", "starting_structure": "a calculated one from the Alexandria database"}, "values": {"mean_charges_e": {"Sc": 1.83, "Ti": 1.9, "N": -1.85}, "mean_basin_volumes_Å3": {"Sc": 8.4, "Ti": 8.2, "N": 13.0}}, "ground_state": {"method": "r²SCAN", "program": "our DFT code", "energy_above_hull_meV_per_atom": 22, "magnetic_order": "none"}, "run_times": {"this_property": ["Our DFT code, r²SCAN single point with Bader charges (6 atoms, 1,600 k-points): 7 s on 4 vCPUs (AMD EPYC)."]}}